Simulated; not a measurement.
{"formula": "BaBe2H6", "space_group": "C2/c", "property": "relaxed structure and formation energy", "method": {"name": "r²SCAN", "program": "dft", "known_error": "On compounds other than oxides and halides in our tests, it missed measured formation enthalpies by 0.06 eV per atom and volumes by 1.6% on average. Its competing phases and elements may have used any of our builds. Put on one zero, their energies agreed within 0.13 meV per atom in nine of ten, but about one magnetic run in fifty ended in another state."}, "notes": ["The hull is built from a list of measured and predicted phases of these elements, in the same method. Most of those were relaxed by a learned potential and then loosely by DFT, which in a few left the potential's cell as it was.", "The formation energy leaves out zero-point energy, which matters with so much hydrogen.", "A label such as H1 counts that element's sites, in the structure's order.", "The formation energy is relative to bcc Ba, hcp Be and H₂ molecules.", "Our list of phases has no other structure of this formula, so none was compared.", "The gap in r²SCAN is typically 20 to 30% too narrow, by our tests."], "structure": {"cell": {"a": 9.16, "b": 9.765, "c": 4.416, "beta": 107.1}, "sites": [["Ba", "4e", 0, 0.198, 0.25], ["Be", "8f", 0.2092, 0.444, 0.9158], ["H", "8f", 0.1319, 0.0448, 0.9417], ["H", "8f", 0.1372, 0.4488, 0.1751], ["H", "8f", 0.177, 0.3154, 0.761]], "relaxed_in": "r²SCAN", "before_relaxation": {"source": "a calculated one from the Alexandria database", "space_group": "C2/c", "cell": {"a": 9.18, "b": 9.729, "c": 4.424, "beta": 107.12}, "sites": [["Ba", "4e", 0, 0.2001, 0.25], ["Be", "8f", 0.2109, 0.4458, 0.9049], ["H", "8f", 0.1305, 0.0413, 0.9466], ["H", "8f", 0.1357, 0.4496, 0.1598], ["H", "8f", 0.183, 0.3146, 0.7566]]}}, "values": {"formation_energy_eV_per_atom": -0.337, "energy_above_hull_meV_per_atom": 46, "cohesive_energy_eV_per_atom": 2.96, "band_gap_eV": 2.98, "gap_is_direct": false, "least_direct_gap_eV": 3.04, "density_g_per_cm3": 2.84, "volume_Å3_per_atom": 10.49, "magnetic_order": "none", "dimensions_of_bonding": 3, "is_polar": false, "nearest_neighbours_Å": {"Be–H": 1.41, "Ba–H": 2.55}, "neighbours": {"Ba": "10 H at 2.55 to 2.98 Å", "Be": "4 H at 1.41 to 1.50 Å [BeH₄ tetrahedron, angles 107 to 116°]", "H1": "1 Be at 1.41 Å and 2 Ba at 2.55 and 2.68 Å", "H2": "2 Be at 1.48 and 1.50 Å (112° apart) and 1 Ba at 2.82 Å", "H3": "1 Be at 1.42 Å and 2 Ba at 2.62 and 2.98 Å"}, "shortest_distances_of_other_pairs_Å": {"Be–Be": 2.46, "Ba–Be": 3.27}, "lowest_mixture_of_other_formulas": [{"formula": "BaBeH4", "space_group": "Pnma", "share_of_atoms": 0.667, "formation_energy_eV_per_atom": -0.528, "structure_is_by_analogy": true}, {"formula": "BeH2", "space_group": "Ibam", "share_of_atoms": 0.333, "formation_energy_eV_per_atom": -0.09, "structure_is_from": "the Materials Project"}], "energy_above_that_mixture_meV_per_atom": 46}, "notes_on_the_results": {"notes": ["DFT reaches this structure both by itself and after a learned potential has taken the relaxation's first steps. No distortion of lower symmetry was looked for, except any that an order of spins or orbitals brings, so the crystal may be unstable against one.", "Through its 10 H, Ba shares edges with 4 Ba and 2 Be, and corners with 8 Be. Through its 4 H, Be shares an edge with 1 Ba, and corners with 4 Ba and 2 Be (Be–H–Be 112°).", "The relaxed crystal is itself among the listed phases, one from Alexandria.", "No moments survive from a start with parallel spins.", "The band gap is indirect, from a point near k = (0.39, 0.06, −0.15) to Γ. The least direct gap lies at Γ. Here k is in the reciprocal axes of the conventional cell."]}, "run_times": {"relaxation_and_ground_state": ["The learned potential PET-MAD, first guess at the structure, which DFT may not use (18 atoms): 15 s on 4 vCPUs (AMD EPYC).", "r²SCAN single point, 3 runs (18 atoms): from 10 s (216 k-points) to 15 s (75 k-points, spin-polarised) on 4 vCPUs, summing to 36 s.", "r²SCAN relaxation, 2 runs (18 atoms): 8 s (36 k-points, 4 steps) and 12 s (75 k-points, 7 steps) on 4 vCPUs (AMD EPYC).", "r²SCAN single point with band energies (18 atoms, 60 k-points, bands at 90 k-points): 12 s on 4 vCPUs (Intel Xeon 6975P-C).", "r²SCAN single point with band energies (18 atoms, 60 k-points, bands at 15 k-points): 3 s on 16 vCPUs (AMD EPYC).", "Together these used 6.3 vCPU-minutes."]}}